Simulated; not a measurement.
{"formula": "Sr3Pa2MgP6", "space_group": "C2/m", "property": "effective masses", "method": {"name": "r²SCAN+rVV10 without spin–orbit coupling or phonons, as the bare bands' conductivity masses, averaged over each edge's carriers at 300 K", "program": "The DFT code and BoltzTraP2 26.3.1", "known_error": "We have no test on f bands, whose masses depend strongly on the functional."}, "notes": ["A carrier's mass is the harmonic mean over directions.", "The distance to the next band is the least at one k-point, among the states within 0.1 eV of the edge.", "In reality an actinide's 5f bands are much changed by spin–orbit coupling and by correlation, which are left out, so the figures for any edge that is made of them are only a rough guide.", "Coordinates of k are in the reciprocal axes of the conventional cell.", "The remaining notes are on the crystal's structure and ground state.", "Few compounds of Pa have been made, so a missing competing phase is likelier than usual.", "The gap in r²SCAN+rVV10 is typically 20 to 30% too narrow, by our tests."], "structure": {"cell": {"a": 7.113, "b": 12.317, "c": 7.289, "beta": 108.88}, "sites": [["Sr", "2a", 0, 0, 0], ["Sr", "4g", 0, 0.3368, 0], ["Pa", "4h", 0, 0.1674, 0.5], ["Mg", "2d", 0, 0.5, 0.5], ["P", "4i", 0.2285, 0, 0.7147], ["P", "8j", 0.2437, 0.3282, 0.7155]], "relaxed_in": "r²SCAN+rVV10", "starting_structure": "a calculated one from the Alexandria database"}, "values": {"electron_mass_mₑ": 0.74, "electron_masses_by_direction_mₑ": {"at 3° from [101]": 0.57, "along b": 0.68, "at 2° from [10−1]": 1.2}, "electron_density_of_states_mass_mₑ": 1.1, "effective_density_of_conduction_states_at_300_K_per_cm3": 2.7e+19, "conduction_bottom_at": "zone-boundary point k = (0, 1, 0)", "distance_to_the_next_conduction_band_eV": 0.22, "hole_mass_mₑ": 1.9, "hole_masses_by_direction_mₑ": {"along b": 1.5, "at 15° from a": 1.6, "at 15° from the normal to the ab plane": 4.1}, "hole_density_of_states_mass_mₑ": 6.7, "effective_density_of_valence_states_at_300_K_per_cm3": 4.3e+20, "valence_top_at": "zone-boundary point k = (0.5, 0.5, 0)", "distance_to_the_next_valence_band_eV": 0.0}, "ground_state": {"method": "r²SCAN+rVV10", "program": "dft", "energy_above_hull_meV_per_atom": 46, "magnetic_order": "none"}, "run_times": {"this_property": ["r²SCAN+rVV10 single point with band energies, 6 runs (12 atoms, 32 k-points): from 5 s (bands at 60 k-points) to 22 s (bands at 320 k-points) on 16 vCPUs, summing to 90 s.", "BoltzTraP2, band interpolation and Boltzmann transport (12 atoms, 9 bands, 638 irreducible k-points): 29 s on 4 vCPUs (Intel Xeon).", "Together these used 26 vCPU-minutes."]}}